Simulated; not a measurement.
{"formula": "ZnGaAlSe4", "space_group": "I-4", "property": "Seebeck coefficient against doping and temperature", "of": {"carriers": "electrons"}, "method": {"name": "Boltzmann equation at a constant relaxation time, on HSE06's bands with spin–orbit coupling, as our own script fitted them to its levels and r²SCAN's", "program": "The DFT code and BoltzTraP2 26.3.1", "known_error": "In our only tests with gaps over 1 eV in r²SCAN, on three oxides and TiCoSb, whose gaps reach 2.2 eV, it fell short of all 14 measured coefficients, typically by a third."}, "notes": ["BoltzTraP2 interpolated the bands from 255 k-points that symmetry leaves distinct, and misses further points near the edges by about 1 meV.", "Each mass is that of one parabolic band with as many electrons and the same conductivity or Seebeck coefficient.", "The values without an axis are for grains of all orientations side by side.", "While one sign of carrier conducts, the coefficient depends on how the relaxation time changes with energy, and not on its length. The second set of values has scattering in proportion to the density of states, which in doped crystals missed measurements by more, nearly always falling short, and sometimes had the wrong sign.", "Doping only moves the Fermi level in the static crystal's bands, which is crude at 10²¹ per cm³. Phonon drag and polarons are left out, and whether the crystal can be so doped or so heated isn't calculated.", "The remaining notes are on the crystal's structure and ground state.", "The gap in r²SCAN is typically 20 to 30% too narrow, by our tests."], "caution": "Some of these results are doubtful; see the notes after them.", "structure": {"cell": {"a": 5.566, "c": 10.94}, "sites": [["Zn", "2a", 0, 0, 0], ["Ga", "2c", 0, 0.5, 0.25], ["Al", "2b", 0, 0, 0.5], ["Se", "8g", 0.2362, 0.2539, 0.6309]], "relaxed_in": "r²SCAN", "starting_structure": "a calculated one from the Open Quantum Materials Database"}, "values": {"net_doping_per_cm3": [1e+18, 1e+19, 1e+20, 1e+21], "seebeck_coefficient_microvolt_per_K": {"300 K": [-283, -114, -31, null], "600 K": [-374, -188, -71, null], "900 K": [-439, -250, -122, null]}, "seebeck_coefficient_with_scattering_by_density_of_states_microvolt_per_K": {"300 K": [-233, -76, -6, null], "600 K": [-319, -136, -8, null], "900 K": [-371, -180, -26, null]}, "seebeck_coefficient_by_axis_microvolt_per_K": {"a": {"300 K": [-283, -114, -31, null], "600 K": [-375, -189, -72, null], "900 K": [-441, -251, -125, null]}, "c": {"300 K": [-282, -112, -31, null], "600 K": [-372, -186, -70, null], "900 K": [-435, -245, -115, null]}}, "conductivity_over_relaxation_time_1e18_per_ohm_m_s": {"300 K": [0.14, 1.3, 10, null], "600 K": [0.13, 1.3, 9.7, null], "900 K": [0.12, 1.1, 8.8, null]}, "conductivity_over_relaxation_time_by_axis_1e18_per_ohm_m_s": {"a": {"300 K": [0.15, 1.4, 11, null], "600 K": [0.14, 1.3, 10, null], "900 K": [0.13, 1.2, 9.4, null]}, "c": {"300 K": [0.13, 1.2, 8.6, null], "600 K": [0.12, 1.1, 8.3, null], "900 K": [0.1, 0.99, 7.4, null]}}, "fermi_level_above_the_conduction_band_bottom_eV": {"300 K": [-0.02, 0.08, 0.34, null], "600 K": [-0.09, 0.05, 0.32, null], "900 K": [-0.2, 0.0, 0.28, null]}, "conductivity_mass_in_electron_masses": {"300 K": [0.2, 0.21, 0.28, null], "600 K": [0.22, 0.22, 0.29, null], "900 K": [0.24, 0.25, 0.32, null]}, "seebeck_mass_in_electron_masses": {"300 K": [0.19, 0.2, 0.22, null], "600 K": [0.2, 0.2, 0.26, null], "900 K": [0.22, 0.23, 0.33, null]}, "highest_power_factor_over_relaxation_time_1e10_W_per_m_K2_s": {"300 K": 2.9, "600 K": 13, "900 K": 31}, "doping_at_that_power_factor_per_cm3": {"300 K": 3e+20, "600 K": 3e+20, "900 K": 4e+20}, "seebeck_coefficient_at_that_power_factor_microvolt_per_K": {"300 K": -39, "600 K": -78, "900 K": -112}, "with_a_coefficient_of_at_least_100_microvolt_per_K": {"highest_power_factor_over_relaxation_time_1e10_W_per_m_K2_s": {"300 K": 1.8, "600 K": 4.8}, "doping_at_that_power_factor_per_cm3": {"300 K": 7e+18, "600 K": 2e+19}, "seebeck_coefficient_at_that_power_factor_microvolt_per_K": {"300 K": -133, "600 K": -133}}, "gap_of_these_bands_eV": 2.86}, "ground_state": {"method": "r²SCAN", "program": "dft", "energy_above_hull_meV_per_atom": 1, "magnetic_order": "none"}, "notes_on_the_results": {"notes": ["The bands are r²SCAN's, corrected by a fit to HSE06's own levels at 42 k-points. Near the edges the fit misses a point that is left out of it by about 1 meV, on average.", "The bands have a gap of 2.86 eV, against a gap of 2.43 eV in r²SCAN with spin–orbit coupling.", "Within 0.3 eV of their bottom, the conduction bands have minima at Γ (one valley).", "A null Seebeck coefficient at one doping is where the Fermi level would lie over 0.5 eV beyond the gap, which wasn't calculated.", "The highest power factor is sought among the dopings of 10¹⁷ to 10²¹ per cm³ that give the coefficient the carriers' own sign, and leave the Fermi level within 0.5 eV of the gap. At 300, 600 and 900 K it is still rising at one of those limits. At 300 and 600 K its coefficient is under 100 μV/K in size, so the carriers' own conduction of heat would leave a poor thermoelectric."]}, "run_times": {"this_property": ["r²SCAN+SOC single point with band energies, 3 runs (7 atoms, 4×4×4 k-mesh): from 14 s (bands at 39 k-points) to 30 s (bands at 116 k-points) on 16 vCPUs (AMD EPYC), summing to 73 s.", "r²SCAN+SOC single point with band energies, 2 runs (7 atoms, 4×4×4 k-mesh): 16 s (bands at 3 k-points) and 17 s (bands at 6 k-points) on 4 vCPUs (AMD EPYC).", "Gaussian-process model of a hybrid's correction to the bands, 3 runs: 2 s each on 4 vCPUs (Intel Xeon), summing to 6 s.", "HSE06+SOC single point with band energies, 2 runs (7 atoms, 3×3×3 k-mesh, light settings): 79 s (bands at 16 k-points) and 1.8 min (bands at 20 k-points) on 16 vCPUs (AMD EPYC).", "BoltzTraP2, band interpolation and Boltzmann transport (7 atoms, 12 bands, 255 irreducible k-points): 7 s on 4 vCPUs (Intel Xeon).", "BoltzTraP2, band interpolation and search for valleys (7 atoms, 12 bands, 255 irreducible k-points): 3 s on 4 vCPUs (Intel Xeon).", "Together these used 73 vCPU-minutes."]}}